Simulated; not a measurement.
{"formula": "CdF2", "space_group": "Fm-3m", "property": "the elastic constants, and the bulk, shear and Young's moduli", "method": {"name": "small strains, starting from the crystal as relaxed in PBEsol", "program": "our DFT code", "run_in": "PBEsol", "as_run": ["Our DFT code strained the relaxed crystal, in PBEsol."], "in_general": "The cell is strained slightly along each independent direction, its atoms are relaxed, and the elastic constants are read from the stresses, in the ground state's own method and magnetic order. The moduli are Hill's means for a dense polycrystal at 0 K. They say how a perfect crystal gives at first, and nothing of when it yields or breaks. Our DFT code, VASP or ABINIT gives the forces and stresses, and our own scripts fit the constants to them. Outside our DFT code they also relax the atoms, and they correct VASP's stress for its cutoff."}, "notes": ["Our DFT code strained the relaxed crystal, in PBEsol."], "structure": {"cell": {"a": 5.383}, "sites": [["Cd", "4a", 0, 0, 0], ["F", "8c", 0.25, 0.25, 0.25]], "relaxed_in": "PBEsol", "starting_structure": "a measured one from the Crystallography Open Database"}, "values": {"bulk_modulus_in_GPa": 109, "shear_modulus_in_GPa": 31, "Young's_modulus_in_GPa": 85}, "notes_on_the_results": {"notes": ["Elastic constants in GPa (atoms relaxed under strains of about 1%): C₁₁ = 183, C₁₂ = 71.5, C₄₄ = 20.4.", "A polycrystal, by Hill's mean: bulk modulus 109 GPa, shear modulus 30.9 GPa, Young's modulus 84.7 GPa, Poisson's ratio 0.37."]}, "run_times": {"this_calculation": ["Our DFT code, PBEsol relaxation in a fixed cell for the elastic constants, 2 runs (3 atoms, 8×8×8 k-mesh, 3 steps): 3 to 11 s each on 4 vCPUs (Intel Xeon)."]}}